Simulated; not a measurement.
{"material": "WSe₂ on PtSe₂", "family": "stacked monolayers of transition-metal dichalcogenides", "design": {"first": "PtSe2", "second": "WSe2"}, "what": "The band offsets of one monolayer on another. The barrier for an electron is the second sheet's conduction edge less the first's, and for a hole the first's valence edge less the second's. Where a sheet's two faces are of different elements, the one named last faces the other sheet. A polar sheet's free structure may be given either way up. No sheet's stability was tested. Structures are Cartesian, in Å.", "method": "Each free sheet is relaxed in r²SCAN+rVV10 within its structure type, after a rough relaxation in PBEsol. Its band edges against the vacuum are HSE06's, with r²SCAN's shift by spin–orbit coupling. A slightly strained common cell, relaxed in r²SCAN+rVV10, adds the dipole that joining makes. It stands for a twisted or incommensurate stack, on which the spacing and binding depend. The sheets' mixing of states and screening of each other are left out, as are excitons, and an alloy is one ordered cell. All is in VASP, without spin polarisation.", "check_against_measurements": {"summary": "Five measured barriers for electrons, all between dichalcogenides of Mo, W or Pt, were missed by 0.07 eV on average, and the difference between two that share a sheet by 0.13 eV, against 0.29 for predicting no change. Three are differences of excitons' energies that neglect their binding, so are probably too small (Baranowski 2017, Catanzaro 2023, Zhao 2024), one is converted from a valence offset (Li 2021, with Goryca 2019's gaps), and the only one from tunnelling spectra was missed by 0.26 eV (Zhang 2025). No polar sheet, no sheet of Zr, Hf or Pd, and no gap or binding energy was checked.", "properties": {"barrier for electrons": {"bar": "missed, with only five measured junctions and four independent changes, where it asks for six of each (their error in a change was 0.13 eV, against 0.29 for predicting none)", "least_change_taken_as_resolved": "0.3 eV"}}, "failed": {"barrier for holes": "an error in a change of 1.12 eV, against a bar of 0.35 and 1.07 for predicting no change, mostly through three doubtful measurements among nine"}}, "first": {"name": "PtSe2", "formula": "PtSe2", "structure_type": "octahedra, like CdI₂", "edges_against_the_facing_vacuum_eV": {"r2SCAN": {"valence": -5.928, "conduction": -4.34}, "HSE06": {"valence": -6.099, "conduction": -4.167}, "HSE06_with_spin_orbit_shift": {"valence": -5.895, "conduction": -4.154}}, "edges_in_this_cell's_zone": ["Γ", "0.49 Å⁻¹ from Γ"], "gap_eV": 1.741, "least_direct_gap_eV": 2.075, "vacuum_rise_from_far_to_facing_side_eV": 0.0, "before_relaxing": {"symbols": ["Se", "Pt", "Se"], "cell": [[3.6608, 0.0, 0.0], [-1.8304, 3.170346, 0.0], [0.0, 0.0, 16.888908]], "positions": [[-0.0, 2.113564, 7.0], [0.0, 0.0, 8.444454], [1.8304, 1.056782, 9.888908]]}, "relaxed": {"symbols": ["Se", "Pt", "Se"], "cell": [[3.688999, 0.0, 0.0], [-1.844499, 3.194767, 0.0], [0.0, 0.0, 16.65252]], "positions": [[-0.0, 2.129845, 7.0], [-0.0, 0.0, 8.32626], [1.844499, 1.064922, 9.65252]]}}, "second": {"name": "WSe2", "formula": "WSe2", "structure_type": "trigonal prisms, like MoS₂", "edges_against_the_facing_vacuum_eV": {"r2SCAN": {"valence": -5.308, "conduction": -3.622}, "HSE06": {"valence": -5.493, "conduction": -3.472}, "HSE06_with_spin_orbit_shift": {"valence": -5.248, "conduction": -3.527}}, "edges_in_this_cell's_zone": ["K", "K"], "gap_eV": 1.72, "least_direct_gap_eV": 1.72, "vacuum_rise_from_far_to_facing_side_eV": -0.0, "before_relaxing": {"symbols": ["Se", "W", "Se"], "cell": [[3.3667, 0.0, 0.0], [-1.68335, 2.915648, 0.0], [0.0, 0.0, 17.362545]], "positions": [[-0.0, 1.943765, 7.0], [0.0, 0.0, 8.681272], [-0.0, 1.943765, 10.362545]]}, "relaxed": {"symbols": ["Se", "W", "Se"], "cell": [[3.304491, 0.0, 0.0], [-1.652245, 2.861773, 0.0], [0.0, 0.0, 17.333978]], "positions": [[-0.0, 1.907849, 7.0], [-0.0, 0.0, 8.666989], [-0.0, 1.907849, 10.333978]]}}, "alignment": "type II, with electrons in PtSe₂ and holes in WSe₂, 1.20 eV apart", "barriers_from_first_into_second_eV": {"electron": 0.523, "hole": -0.544}, "stack": {"principal_strains": [[0.0173, 0.0173], [-0.0165, -0.0165]], "spacing_A": 3.542, "rigid_binding_meV_per_A2": 16.1, "rise_of_second_sheet_by_the_dipole_eV": -0.104, "before_relaxing": {"symbols": ["Se", "Pt", "Se", "Se", "Pt", "Se", "Se", "Pt", "Se", "Se", "W", "Se", "Se", "W", "Se", "Se", "W", "Se", "Se", "W", "Se"], "cell": [[6.500184, 0.0, 0.0], [-3.250092, 5.629325, 0.0], [0.0, 0.0, 23.262498]], "positions": [[2.166728, 3.752883, 7.0], [-0.0, 3.752883, 8.32626], [1.083363, 1.876442, 9.65252], [2.166728, 0.0, 7.0], [0.0, 0.0, 8.32626], [-2.166729, 3.752884, 9.65252], [-1.083364, 1.876442, 7.0], [3.250092, 1.876442, 8.32626], [4.333455, 1e-06, 9.65252], [0.31, 2.046442, 16.262498], [-1.315046, 2.984662, 14.595509], [0.31, 2.046442, 12.92852], [3.560092, 2.046442, 16.262498], [1.935046, 2.984662, 14.595509], [3.560092, 2.046442, 12.92852], [-1.315046, 4.861104, 16.262498], [0.31, 0.17, 14.595509], [-1.315046, 4.861104, 12.92852], [1.935046, 4.861104, 16.262498], [3.560092, 0.17, 14.595509], [1.935046, 4.861104, 12.92852]]}, "relaxed": {"symbols": ["Se", "Pt", "Se", "Se", "Pt", "Se", "Se", "Pt", "Se", "Se", "W", "Se", "Se", "W", "Se", "Se", "W", "Se", "Se", "W", "Se"], "cell": [[6.500184, 0.0, 0.0], [-3.250092, 5.629325, 0.0], [0.0, 0.0, 23.506145]], "positions": [[2.164555, 3.754435, 7.000138], [-0.000974, 3.75275, 8.295516], [1.090265, 1.875638, 9.582847], [2.164386, -0.002296, 7.000553], [-0.000905, -0.000781, 8.296098], [4.330167, 3.747543, 9.58862], [-1.08124, 1.875681, 7.0], [3.249611, 1.875946, 8.289253], [4.327638, 0.004612, 9.586971], [0.309902, 2.047106, 16.506145], [-1.317318, 2.98631, 14.817949], [0.305339, 2.048437, 13.133572], [3.560596, 2.046505, 16.505242], [1.935586, 2.98358, 14.818039], [3.560096, 2.045438, 13.123782], [-1.31367, 4.86209, 16.505663], [0.311277, 0.169853, 14.818437], [-1.31168, 4.864737, 13.126933], [1.936139, 4.861085, 16.505764], [3.561995, 0.170369, 14.816791], [1.938968, 4.858447, 13.129406]]}}, "run_times": ["r²SCAN+rVV10 relaxation of a free sheet in VASP, on 9×9 k-points (3 atoms): 258 s on 16 vCPUs (Intel Xeon).", "r²SCAN and HSE06 bands of a free sheet in VASP, on 12×12 k-points (3 atoms): 101 s on 16 vCPUs (AMD EPYC).", "r²SCAN bands of a free sheet with spin–orbit coupling in VASP, on 24×24 k-points (3 atoms): 111 s on 16 vCPUs (AMD EPYC).", "r²SCAN+rVV10 relaxation of a free sheet in VASP, on 10×10 k-points (3 atoms): 314 s on 16 vCPUs (Intel Xeon).", "r²SCAN and HSE06 bands of a free sheet in VASP, on 18×18 k-points (3 atoms): 209 s on 16 vCPUs (Intel Xeon).", "r²SCAN bands of a free sheet with spin–orbit coupling in VASP, on 36×36 k-points (3 atoms): 575 s on 16 vCPUs (AMD EPYC).", "r²SCAN+rVV10 search for the stack's spacing in VASP, on 4×4 k-points (21 atoms): 517 s on 16 vCPUs (Intel Xeon).", "r²SCAN+rVV10 relaxation of the stack in VASP, on 4×4 k-points (21 atoms): 723 s on 16 vCPUs (Intel Xeon).", "r²SCAN+rVV10 energy and dipole of the stack in VASP, on 4×4 k-points (21 atoms): 355 s on 16 vCPUs (AMD EPYC).", "r²SCAN+rVV10 energy and dipole of the stack's lower sheet in VASP, on 4×4 k-points (9 atoms): 157 s on 16 vCPUs (AMD EPYC).", "r²SCAN+rVV10 energy and dipole of the stack's upper sheet in VASP, on 4×4 k-points (12 atoms): 298 s on 16 vCPUs (AMD EPYC)."]}